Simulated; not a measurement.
{"formula": "BaAsSe3", "space_group": "P2_1/c", "property": "orbital make-up of the electronic states", "method": {"name": "r²SCAN+rVV10, with Löwdin's projections of the states", "program": "our DFT code", "known_error": "In our tests on 61 crystals, our DFT code and VASP agreed within 0.05 eV on a centre and 1 point on a share nine times in ten, but another choice of orbitals often changes a share by 10 to 60% of itself, and typically moves a centre by 0.1 eV, or by 0.3 for an early metal's d and 0.7 for a metal's p."}, "notes": ["Our DFT code projects the states on free atoms' orbitals, made orthogonal by Löwdin's method, and our own script averages over energy, so counts and shares are approximate.", "A shell's centre is the mean energy of the middle 80% of its filled states, over all its element's atoms, and its marks are the means around their 10% and 90% points. Its count includes its share of the bonds, so a formally empty shell has one too.", "Energies are from the valence-band top, and states are counted down to −17 eV. A shell may have gaps between its marks, so its centre is a mean and needn't be a level. Weight in a distant band can pull a mark far out, and the centre too.", "The shares of the highest filled and the lowest empty state are means over any states that are degenerate with them. Those within 0.3 eV can differ, since a flatter band nearby can outweigh that state.", "The rest of the states lies in shells that aren't named, such as most elements' outer s, or in no orbital, as between the atoms. Most metals' empty p shells aren't projected on, so their neighbours' counts and shares take in part of that weight.", "The empty d shell of Ba is projected on for the shares, and not for the counts.", "The d shell of Ba is wide enough to take in part of the neighbours' states, so its weight in the filled states can be too high.", "These states are calculated without spin–orbit coupling, which would split Ba 5p and Se 4p.", "The remaining notes are on the crystal's structure and ground state.", "The gap in r²SCAN+rVV10 is typically 20 to 30% too narrow, by our tests."], "values": {"filled_shells": {"Ba 5p": {"electrons_per_atom": 6.0, "centre_eV": -12.16, "lower_mark_eV": -12.8, "upper_mark_eV": -11.7}, "As 4s": {"electrons_per_atom": 1.5, "centre_eV": -11.96, "lower_mark_eV": -14.9, "upper_mark_eV": -7.1}, "As 4p": {"electrons_per_atom": 3.0, "centre_eV": null, "lower_mark_eV": null, "upper_mark_eV": -2.2}, "Se 4p": {"electrons_per_atom": 4.7, "centre_eV": -1.64, "lower_mark_eV": -4.8, "upper_mark_eV": -0.4}}, "shares_within_0.3_eV_of_the_valence_band_top_percent": {"Se 4p": 89, "Ba 5d": 4, "As 4p": 3, "As 4s": 1, "the rest": 3}, "shares_within_0.3_eV_of_the_conduction_band_bottom_percent": {"Se 4p": 62, "As 4s": 23, "Ba 5d": 5, "As 4p": 5, "the rest": 5}, "shares_of_the_highest_filled_state_percent": {"Se 4p": 90, "As 4p": 4, "Ba 5d": 3, "As 4s": 1, "the rest": 3}, "shares_of_the_lowest_empty_state_percent": {"Se 4p": 63, "As 4s": 25, "Ba 5d": 5, "As 4p": 2, "the rest": 5}}, "structure": {"cell": {"a": 7.187, "b": 8.158, "c": 12.392, "beta": 124.15}, "sites": [["Ba", "4e", 0.207, 0.1025, 0.2495], ["As", "4e", 0.1257, 0.614, 0.067], ["Se", "4e", 0.1269, 0.1938, 0.9536], ["Se", "4e", 0.2936, 0.7083, 0.965], ["Se", "4e", 0.3602, 0.5047, 0.2722]], "relaxed_in": "r²SCAN+rVV10", "starting_structure": "a calculated one from the Alexandria database"}, "ground_state": {"method": "r²SCAN+rVV10", "program": "our DFT code", "energy_above_hull_meV_per_atom": 11, "magnetic_order": "none"}, "notes_on_the_results": {"notes": ["Part of As 4p lies far down, among the s bands, which pull its lower mark down to −12.4 eV, and can pull its centre too, which comes out at −5.37 eV, so neither is given as a value.", "The highest energy at which Ba 5p holds most of the states is −11.46 eV, and the next band begins 1.35 eV above that."]}, "run_times": {"this_property": ["Our DFT code, r²SCAN+rVV10 single point with density of states, 2 runs (20 atoms, 36 k-points, 336-point k-mesh for the density of states): 92 to 93 s each on 16 vCPUs (AMD EPYC).", "Of these, the runs added for the analysis of the shells (methods run: r²SCAN+rVV10) used 25 vCPU-minutes.", "Of these, the runs added for the analysis of the band edges (methods run: r²SCAN+rVV10) used 25 vCPU-minutes.", "A calculation may also rest on runs that weren't added for it."]}}